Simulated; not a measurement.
{"formula": "Ti4ZnGaN2", "space_group": "P-6m2", "property": "orbital make-up of the electronic states", "method": {"name": "r²SCAN, with Löwdin's projections of the states", "program": "our DFT code", "known_error": "In our tests on 61 crystals, our DFT code and VASP agreed within 0.05 eV on a centre and 1 point on a share nine times in ten, but another choice of orbitals often changes a share by 10 to 60% of itself, and typically moves a centre by 0.1 eV, or by 0.3 for an early metal's d and 0.7 for a metal's p."}, "notes": ["Our DFT code projects the states on free atoms' orbitals, made orthogonal by Löwdin's method, and our own script averages over energy, so counts and shares are approximate.", "A shell's centre is the mean energy of the middle 80% of its filled states, over all its element's atoms, and its marks are the means around their 10% and 90% points. Its count includes its share of the bonds, so a formally empty shell has one too.", "What a shell has below the lowest energy that is counted, as in the 2s bands of N, O and F, is left out, so its count can be short.", "In our tests against measurement (in arXiv:1505.05245 and arXiv:2007.11150), r²SCAN put the d states of Zn and Cd 1.6 to 3.2 eV too high.", "Energies are from the Fermi level, and states are counted down to −12 eV, or −17 for Zn 3d and Ga 4s. A shell may have gaps between its marks, so its centre is a mean and needn't be a level. Weight in a distant band can pull a mark far out, and the centre too.", "Densities of states are of both spins, and are converged to about 5%, except beside narrow peaks and in dips. Those at the Fermi level are averaged over about 0.1 eV, so beside a steep edge they take in its tail.", "The rest of the states lies in shells that aren't named, such as most elements' outer s, or in no orbital, as between the atoms. Most metals' empty p shells aren't projected on, so their neighbours' counts and shares take in part of that weight."], "values": {"filled_shells": {"Ti 3d": {"electrons_per_atom": 2.8, "centre_eV": -2.45, "lower_mark_eV": -6.1, "upper_mark_eV": -0.4}, "Zn 3d": {"electrons_per_atom": 9.9, "centre_eV": -6.98, "lower_mark_eV": -7.3, "upper_mark_eV": -6.7}, "Ga 4s": {"electrons_per_atom": 1.2, "centre_eV": -6.3, "lower_mark_eV": -9.3, "upper_mark_eV": -3.0}, "Ga 4p": {"electrons_per_atom": 2.3, "centre_eV": -2.96, "lower_mark_eV": -7.4, "upper_mark_eV": -1.2}, "N 2p": {"electrons_per_atom": 4.1, "centre_eV": -5.58, "lower_mark_eV": -6.8, "upper_mark_eV": -4.6}}, "states_at_the_fermi_level_per_eV_per_atom": 0.42, "mean_states_per_eV_per_atom_in_ranges_from_the_fermi_level": {"−1.5 to 0 eV": 0.56, "−0.3 to 0 eV": 0.4, "0 to 0.3 eV": 0.44, "0 to 1.5 eV": 0.6}, "shares_at_the_fermi_level_percent": {"Ti 3d": 88, "Ga 4p": 2, "N 2p": 1, "Zn 3d": 1, "the rest": 8}, "states_at_the_fermi_level_per_eV_per_atom_of_its_element": {"Ti 3d": 0.74, "Zn 3d": 0.017, "Ga 4s": 0.011, "Ga 4p": 0.062, "N 2p": 0.024}}, "structure": {"cell": {"a": 2.999, "c": 13.281}, "sites": [["Ti", "2g", 0, 0, 0.3372], ["Ti", "2h", "1/3", "2/3", 0.1654], ["Zn", "1a", 0, 0, 0], ["Ga", "1d", "1/3", "2/3", 0.5], ["N", "2i", "2/3", "1/3", 0.2501]], "relaxed_in": "r²SCAN", "starting_structure": "a calculated one from the Open Quantum Materials Database"}, "ground_state": {"method": "r²SCAN", "program": "our DFT code", "energy_above_hull_meV_per_atom": 17, "magnetic_order": "none"}, "notes_on_the_results": {"notes": ["Within 1.5 eV of the Fermi level the density of states, per eV and atom and averaged over about 0.1 eV, is highest (1.03) at +1.45 eV. Within 1.5 eV of the Fermi level it is lowest (0.35) at −0.30 eV."]}, "run_times": {"this_property": ["Our DFT code, r²SCAN single point with density of states (8 atoms, 588 k-points, 3,125-point k-mesh for the density of states): 46 s on 4 vCPUs (AMD EPYC)."]}}